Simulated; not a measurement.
{"formula": "NbCoGe", "space_group": "F-43m", "property": "lattice thermal conductivity", "of": {"temperature_K": 300}, "method": {"name": "the phonons' Boltzmann equation with three-phonon, four-phonon and isotope scattering, and wave-like tunnelling between branches, on forces from r²SCAN", "program": "The DFT code, phono3py 4.13 and FourPhonon 1.3, with our own scripts for the force constants", "known_error": "In our test of r²SCAN near 300 K on 44 crystals that are bonded in three dimensions, it lay typically 13% above single crystals' measured values and 50% above polycrystals', and one in ten was off by a factor of 2."}, "notes": ["The conductivity is a mean over directions, for the perfect lattice as it is at 0 K, whether or not that survives to this temperature.", "The force constants were fitted to the forces in 78 randomly displaced supercells, with Born charges found by perturbation theory with r²SCAN.", "The strongest bonds set the cubic forces' share, which says little of a loosely held atom.", "The carriers' medians are weighted by the heat that each mode carries, and that of the free path needn't be the product of the other two. These medians follow whichever modes still carry the heat, so more scattering can raise them.", "Branches are counted from the lowest at each wavevector.", "The phonons' mesh has 4,913 wavevectors, and a listed mode's share of the heat is that of all its equivalent wavevectors together. The modes nearest Γ also stand for the longer waves that the mesh misses, so their shares, and those of the lowest frequencies, depend on the mesh.", "The grains' walls are taken to scatter every phonon.", "The crystal is taken as perfectly ordered, and any mixing of its elements on one kind of site, as in a solid solution, would usually lower the conductivity, and greatly if their masses differ widely.", "Wavevectors q are in the reciprocal axes of the conventional cell.", "The remaining notes are on the crystal's structure and ground state.", "In an intermetallic compound, boride, carbide or silicide of a transition metal, the gap in r²SCAN can be too wide as well as too narrow."], "structure": {"cell": {"a": 5.67}, "sites": [["Nb", "4a", 0, 0, 0], ["Co", "4c", 0.25, 0.25, 0.25], ["Ge", "4b", 0.5, 0.5, 0.5]], "relaxed_in": "r²SCAN", "starting_structure": "a calculated one from the Alexandria database"}, "values": {"conductivity_W_per_m_K": 37, "isotopically_pure_conductivity_W_per_m_K": 42, "conductivity_in_100_nm_grains_W_per_m_K": 22, "frequency_below_which_heat_is_carried_in_100_nm_grains_cm-1": {"50%": 154, "90%": 228}, "percent_of_heat_by_the_lowest_three_branches_in_100_nm_grains": 73, "lattice_thermal_diffusivity_mm2_per_s": 15, "isochoric_heat_capacity_MJ_per_m3_K": 2.47, "heat_carriers": {"median_free_path_nm": 53, "median_speed_km_per_s": 3.3, "median_lifetime_ps": 14, "percent_of_heat_capacity_that_carries_half_the_heat": 4.7}, "frequency_below_which_heat_is_carried_cm-1": {"50%": 136, "90%": 219}, "percent_of_heat_by_frequency_cm-1": {"0 to 25": 5, "25 to 50": 9, "50 to 75": 11, "75 to 100": 10, "100 to 125": 11, "125 to 150": 13, "150 to 175": 12, "175 to 200": 10, "200 to 225": 11, "225 to 250": 5, "over 250": 3}, "percent_of_heat_by_branch": {"1": 19, "2": 24, "3": 37, "4": 9, "5": 5, "6": 3, "7 to 9": 3}, "modes_that_carry_the_most_heat": [{"branch": 3, "at": "q = (1/17, 1/17, 1/17)", "equivalent_wavevectors": 8, "frequency_cm-1": 38, "speed_km_per_s": 6.3, "lifetime_ps": 120, "percent_of_heat": 3.4}, {"branch": 3, "at": "q = (3/17, 1/17, 1/17)", "equivalent_wavevectors": 24, "frequency_cm-1": 73, "speed_km_per_s": 6.2, "lifetime_ps": 42, "percent_of_heat": 2.5}, {"branch": 1, "at": "q = (1/17, 1/17, 1/17)", "equivalent_wavevectors": 8, "frequency_cm-1": 22, "speed_km_per_s": 3.6, "lifetime_ps": 180, "percent_of_heat": 1.8}, {"branch": 2, "at": "q = (1/17, 1/17, 1/17)", "equivalent_wavevectors": 8, "frequency_cm-1": 22, "speed_km_per_s": 3.6, "lifetime_ps": 180, "percent_of_heat": 1.8}, {"branch": 3, "at": "q = (2/17, 0, 0)", "equivalent_wavevectors": 6, "frequency_cm-1": 44, "speed_km_per_s": 6.3, "lifetime_ps": 66, "percent_of_heat": 1.4}, {"branch": 3, "at": "q = (2/17, 2/17, 0)", "equivalent_wavevectors": 12, "frequency_cm-1": 62, "speed_km_per_s": 6.2, "lifetime_ps": 40, "percent_of_heat": 1.3}, {"branch": 3, "at": "q = (3/17, 3/17, 1/17)", "equivalent_wavevectors": 24, "frequency_cm-1": 94, "speed_km_per_s": 6.0, "lifetime_ps": 22, "percent_of_heat": 1.1}, {"branch": 3, "at": "q = (5/17, 3/17, 1/17)", "equivalent_wavevectors": 48, "frequency_cm-1": 126, "speed_km_per_s": 5.6, "lifetime_ps": 12, "percent_of_heat": 1.1}], "heat_capacity_weighted_anharmonic_linewidth_percent_of_frequency": 0.34, "cubic_forces_at_classical_thermal_displacements_percent_of_harmonic": 11, "four_phonon_percent_of_heat_carrying_phonons_scattering": 4, "tunnelling_percent_of_conductivity": 0}, "ground_state": {"method": "r²SCAN", "program": "dft", "energy_above_hull_meV_per_atom": 0, "magnetic_order": "none"}, "notes_on_the_results": {"notes": ["The conductivity would be 5% higher without four-phonon scattering, and 4% lower in the relaxation-time approximation.", "Our own correction for the longest sound waves, which phono3py's mesh samples poorly, gives 5% of the conductivity.", "By the fitted force constants, the lowest optical mode at Γ is 233 cm⁻¹, with 63% of its kinetic energy on Ge and 35% on Nb; and the lowest mode of the waves that double the cell, at X, is 136 cm⁻¹, moving the atoms mostly along the wavevector, with 53% of its kinetic energy on Ge and 47% on Nb. A mode can be low because its atoms are heavy, so these shares needn't show which atom is held most loosely.", "A separate calculation of its harmonic spectrum, by frozen waves, found no imaginary mode at its own wavevectors."]}, "run_times": {"this_property": ["Drawing of randomly displaced supercells: 1 s on 4 vCPUs (AMD EPYC).", "r²SCAN single point, 78 runs: from 12 s (18 atoms, 18 k-points) to 33 s (24 atoms, 24 k-points) on 4 vCPUs (AMD EPYC), summing to 31 min.", "r²SCAN single point, 4 runs (30 atoms): from 20 s (36 k-points) to 27 s (48 k-points) on 16 vCPUs (AMD EPYC), summing to 93 s.", "r²SCAN DFPT permittivity and Born charges with their ground state (3 atoms, 7×7×7 k-mesh, further k-points of its own for the field's response): 16 s on 4 vCPUs (AMD EPYC).", "phono3py and FourPhonon, phonon Boltzmann transport with three-phonon scattering and randomly sampled four-phonon processes, after a fit of force constants to given forces (3 atoms, 4,913 three-phonon q-points): 1.7 min on 16 vCPUs (AMD EPYC).", "Together these used 2.9 vCPU-hours."]}}